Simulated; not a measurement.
{"formula": "NaLiHfTe3", "space_group": "P2_1/m", "property": "relaxed structure and formation energy", "method": {"name": "r²SCAN+rVV10", "program": "dft"}, "notes": ["The values with spin–orbit coupling rest on a further run, with no atom moved. All the others leave it out.", "The hull is built from a list of measured and predicted phases of these elements, in the same method. Most of those were relaxed by a learned potential and then loosely by DFT, which in a few left the potential's cell as it was.", "In our tests the cohesive energies of 22 transition metals missed by 0.4 eV per atom on average, and a compound carries its elements' errors in proportion.", "A label such as Te1 counts that element's sites, in the structure's order.", "The formation energy is relative to bcc Na, bcc Li, hcp Hf and trigonal Te.", "Our list of phases has no other structure of this formula, so none was compared.", "Without spin–orbit coupling, a narrow gap in r²SCAN+rVV10 of a compound of Sb, Te, Hg or Tl can be too wide as well as too narrow.", "With spin–orbit coupling a gap in r²SCAN+rVV10 is usually too narrow, so it needn't be nearer the real one than the gap without."], "caution": "Some of these results are doubtful; see the notes after them.", "structure": {"cell": {"a": 8.126, "b": 4.14, "c": 10.394, "beta": 106.22}, "sites": [["Na", "2e", 0.2151, 0.25, 0.1791], ["Li", "2e", 0.4244, 0.25, 0.9055], ["Hf", "2e", 0.8112, 0.25, 0.337], ["Te", "2e", 0.427, 0.25, 0.6492], ["Te", "2e", 0.769, 0.25, 0.0556], ["Te", "2e", 0.9234, 0.25, 0.6329]], "relaxed_in": "r²SCAN+rVV10", "before_relaxation": {"source": "a calculated one from the Open Quantum Materials Database", "space_group": "P2_1/m", "cell": {"a": 8.258, "b": 4.14, "c": 10.377, "beta": 106.53}, "sites": [["Na", "2e", 0.2385, 0.25, 0.1921], ["Li", "2e", 0.423, 0.25, 0.9059], ["Hf", "2e", 0.8134, 0.25, 0.3329], ["Te", "2e", 0.4206, 0.25, 0.6462], ["Te", "2e", 0.7675, 0.25, 0.0513], ["Te", "2e", 0.9244, 0.25, 0.6329]]}}, "values": {"formation_energy_eV_per_atom": -1.047, "energy_above_hull_meV_per_atom": 38, "cohesive_energy_eV_per_atom": 3.87, "band_gap_eV": 0.54, "gap_is_direct": false, "least_direct_gap_eV": 0.58, "density_g_per_cm3": 5.85, "volume_Å3_per_atom": 27.98, "magnetic_order": "none", "formation_energy_with_spin_orbit_eV_per_atom": -1.041, "band_gap_with_spin_orbit_eV": 0.33, "least_direct_gap_with_spin_orbit_eV": 0.33, "dimensions_of_bonding": 3, "is_polar": false, "nearest_neighbours_Å": {"Li–Te": 2.67, "Hf–Te": 2.85, "Na–Te": 3.23}, "neighbours": {"Na": "7 Te at 3.23 to 3.61 Å", "Li": "4 Te (1 at 2.67, 2 at 2.70 and 1 at 2.80 Å), 2 Li at 2.88 Å and 2 Hf at 3.41 Å [LiTe₄ tetrahedron, angles 100 to 117°]", "Hf": "6 Te at 2.85 to 2.95 Å and 2 Li at 3.41 Å [HfTe₆ octahedron, angles 83 to 99°]", "Te1": "1 Li at 2.67 Å, 2 Hf at 2.87 Å and 2 Na at 3.61 Å", "Te2": "3 Li (2 at 2.70 and 1 at 2.80 Å), 1 Hf at 2.85 Å and 3 Na (2 at 3.23 and 1 at 3.49 Å)", "Te3": "3 Hf (2 at 2.94 and 1 at 2.95 Å) and 2 Na at 3.26 Å"}, "shortest_distances_of_other_pairs_Å": {"Na–Li": 3.7}, "lowest_mixture_of_other_formulas": [{"formula": "Na2HfTe3", "space_group": "C2/m", "share_of_atoms": 0.5, "formation_energy_eV_per_atom": -1.092, "structure_is_from": "Alexandria"}, {"formula": "HfTe2", "space_group": "P-3m1", "share_of_atoms": 0.25, "formation_energy_eV_per_atom": -0.981, "structure_is_from": "the Materials Project"}, {"formula": "Li2Te", "space_group": "Fm-3m", "share_of_atoms": 0.25, "formation_energy_eV_per_atom": -1.178, "structure_is_from": "the Materials Project"}], "energy_above_that_mixture_meV_per_atom": 38}, "notes_on_the_results": {"notes": ["DFT reaches this structure both by itself and after a learned potential has taken the relaxation's first steps. No distortion of lower symmetry was looked for, except any that an order of spins or orbitals brings, so the crystal may be unstable against one.", "With a gap as narrow as this crystal's, r²SCAN+rVV10 can put the wrong valley lowest, as it does in Ge.", "Through its 7 Te, Na shares faces with 2 Na and 1 Hf, edges with 2 Na, 3 Li and 1 Hf, and corners with 5 Li and 8 Hf. Through its 4 Te, Li shares edges with 3 Na, 2 Li and 2 Hf, and corners with 5 Na, 2 Li (Li–Te–Li 100°) and 1 Hf. Through its 6 Te, Hf shares a face with 1 Na, edges with 1 Na, 2 Li and 4 Hf, and corners with 8 Na and 1 Li.", "No moments survive from a start with parallel spins.", "The band gap is indirect, from a point near k = (0, 0.1, 0) to Γ. At their nearest, the two edges' k-points lie 0.15 Å⁻¹ apart. The least direct gap lies at Γ. Here k is in the reciprocal axes of the conventional cell."], "on_the_method": {"known_error": "On compounds with a large volume per atom in our tests, it missed measured formation enthalpies by 0.06 eV per atom and volumes by 1.7% on average. Its competing phases and elements may have used any of our builds. Put on one zero, their energies agreed within 0.13 meV per atom in nine of ten, but about one magnetic run in fifty ended in another state."}}, "run_times": {"relaxation_and_ground_state": ["The learned potential PET-MAD, first guess at the structure, which DFT may not use (12 atoms): 11 s on 4 vCPUs (Intel Xeon).", "r²SCAN+rVV10 single point, 3 runs (12 atoms): from 14 s (36 k-points) to 41 s (30 k-points, spin-polarised) on 4 vCPUs (Intel Xeon), summing to 76 s.", "r²SCAN+rVV10 single point, 3 runs (12 atoms): from 8 s (120 k-points) to 17 s (144 k-points) on 16 vCPUs (Intel Xeon), summing to 37 s.", "r²SCAN+rVV10 relaxation, 2 runs (12 atoms): 5 s (30 k-points, 5 steps) and 21 s (60 k-points, 7 steps) on 16 vCPUs.", "r²SCAN+rVV10 single point with band energies, 2 runs (12 atoms, 72 k-points): 10 s (bands at 19 k-points) and 25 s (bands at 136 k-points) on 16 vCPUs (Intel Xeon).", "r²SCAN+rVV10 single point with band energies (12 atoms, 72 k-points, bands at 8 k-points): 33 s on 4 vCPUs (Intel Xeon).", "r²SCAN+rVV10+SOC single point with band energies, 2 runs (12 atoms, 36 k-points): 24 s (with a search for the band edges over many further k-points) and 35 s (bands at 14 k-points) on 16 vCPUs (Intel Xeon).", "Together these used 50 vCPU-minutes."]}}